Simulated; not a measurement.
{"material": "amorphous Si₇₉Zr₂₁ oxide", "family": "silicate glasses and oxynitrides", "design": {"base": "Si", "second": "Zr", "second_percent": 21, "third": null, "third_percent": 0, "fourth": null, "fourth_percent": 0, "nitrogen": 0}, "nominal_atomic_percent": {"O": 66.67, "Si": 26.33, "Zr": 7.0}, "method": "One cell of this glass, which learned potentials quenched from the melt and DFT then relaxed. One cell's values scatter about the glass's. Springs kept the hot anions from pairing. So fast a quench leaves more disorder than a real glass has, and the composition may really crystallise or unmix. VASP then calculated the cells in r²SCAN+rVV10 at one k-point, without spin. A cell counts as relaxed if no force is over 0.15 eV/Å. A learned potential proposes how the ions follow a strain or a field, and directions in which it slides are pinned. That can leave one cell's modulus a fifth too high. The moduli are Voigt's averages, an upper bound. Neighbours are counted within 1.32 times the cation's usual distance to its three nearest anions, and their means are over the cations. The mean bond length averages each kind of bond's median. The formation energy is from the elements' crystals and molecules, whose runs had their own cutoff and k-meshes, with no correction. The electrons' responses are plain r²SCAN's. The spectrum is of independent electrons on a finer mesh, with the empty bands raised by HSE06's shift. Tauc's line is fitted where α is 30,000 to 200,000 per cm, and no gap is given where it ends well below the cells' lowest transitions. The index is at 633 nm, from ε∞ in a finite field, with that spectrum's dispersion.", "check_against_measurements": {"summary": "Against measurements on dense films and bulk glasses of oxides and oxynitrides, this method's mean error, and its root-mean-square error in a change, were: density 1% low and 5% (45 cases); Young's modulus 18% low and 21% (29 cases); index 1% high and 3% (34 cases); dielectric constant κ 3% low and 37% (76 cases); Tauc gap 13% low and 23% (31 cases, and 1 with no value). Over amorphous materials of all sorts, they were 1% high and 2% for 50 bond lengths, and 1% high and 13% for 53 coordination numbers. No formation energy or thermal conductivity was compared.", "properties": {"density": {"bar": "met", "least_change_taken_as_resolved": "12%"}, "Young's modulus": {"bar": "missed, with an error in a change of 21% (23% among films), against a bar of 11% and 64% for predicting no change", "least_change_taken_as_resolved": "26%"}, "refractive index": {"bar": "missed, with an error in a change of 4.1% among films, against a bar of 3.5% and 19% for predicting no change", "least_change_taken_as_resolved": "7%"}, "dielectric constant κ": {"bar": "missed, with an error in a change of 37% (45% among films), against a bar of 15% and 90% for predicting no change", "least_change_taken_as_resolved": "57%"}, "Tauc gap": {"bar": "missed, with an error in a change of 23%, against a bar of 9% and 39% for predicting no change", "least_change_taken_as_resolved": "26%"}, "mean bond length": {"bar": "missed, with an error in a change of 2.7% among films, against a bar of 2% and 22% for predicting no change", "least_change_taken_as_resolved": "4%"}, "mean coordination number": {"bar": "missed, with an error in a change of 13% (15% among films), against a bar of 10% and 69% for predicting no change", "least_change_taken_as_resolved": "17%"}}}, "atoms_in_the_cell": {"O": 66, "Si": 26, "Zr": 7}, "density_g_per_cm3": 2.898, "youngs_modulus_gpa": 78.151, "mean_coordination": 4.424, "mean_bond_length_angstrom": 1.753, "formation_energy_ev_per_atom": -3.099, "bulk_modulus_gpa": 50.957, "shear_modulus_gpa": 31.402, "failures": [], "structure_from_the_learned_potential": {"cubic_cell_side_angstrom": 11.178, "positions_angstrom": {"O": [[10.798, 9.585, 6.573], [7.724, 7.607, 2.048], [9.994, 0.101, 4.653], [4.333, 0.561, 10.051], [7.267, 9.055, 4.169], [7.72, 1.137, 3.822], [5.26, 3.383, 7.501], [2.151, 1.901, 10.287], [5.005, 5.845, 8.326], [2.25, 5.531, 1.406], [5.791, 9.277, 9.094], [2.747, 2.533, 1.645], [9.849, 5.757, 0.088], [5.953, 7.342, 11.033], [3.716, 0.571, 6.24], [6.753, 0.933, 10.6], [2.113, 10.329, 10.562], [0.989, 7.087, 10.687], [3.188, 6.135, 3.877], [9.6, 4.952, 8.581], [9.525, 4.938, 5.35], [1.356, 4.182, 4.855], [10.74, 2.971, 6.45], [2.083, 2.546, 6.933], [1.046, 4.319, 10.21], [0.324, 6.631, 5.365], [1.137, 0.356, 5.857], [0.698, 9.54, 4.148], [7.247, 5.067, 7.277], [5.154, 10.509, 4.438], [9.479, 7.317, 6.83], [3.55, 1.271, 3.73], [1.159, 4.996, 7.327], [4.91, 7.906, 4.842], [7.351, 2.557, 1.26], [6.243, 9.351, 6.545], [8.561, 4.794, 1.903], [7.956, 8.769, 10.555], [6.079, 0.497, 7.835], [5.022, 5.441, 5.731], [7.602, 3.086, 9.051], [6.755, 3.666, 3.546], [9.861, 2.615, 3.969], [0.597, 9.581, 1.465], [7.386, 5.523, 9.863], [4.932, 1.075, 1.439], [5.636, 1.894, 5.147], [9.392, 11.05, 10.371], [2.789, 10.903, 1.787], [8.043, 2.846, 5.763], [2.856, 6.918, 6.308], [5.682, 9.922, 0.431], [9.044, 7.13, 4.261], [9.551, 0.801, 2.014], [0.676, 7.395, 7.832], [9.641, 9.155, 2.834], [6.274, 5.042, 1.127], [0.466, 7.295, 2.78], [2.821, 8.272, 0.945], [8.112, 10.082, 8.245], [10.102, 8.735, 9.056], [4.589, 3.523, 10.304], [2.275, 0.24, 8.275], [11.165, 4.469, 2.187], [3.39, 6.06, 10.575], [9.865, 3.098, 0.239]], "Si": [[5.43, 0.317, 0.116], [6.288, 8.84, 10.567], [2.664, 0.474, 9.816], [3.448, 1.17, 2.135], [8.04, 4.62, 8.641], [10.513, 8.357, 7.547], [2.094, 9.746, 0.894], [1.058, 3.629, 6.324], [9.328, 1.109, 3.568], [6.525, 10.139, 7.904], [2.313, 6.816, 0.375], [4.017, 6.588, 5.149], [4.539, 0.75, 4.881], [8.93, 9.744, 9.603], [10.014, 4.44, 1.117], [0.064, 8.848, 2.802], [0.068, 10.491, 5.29], [5.617, 4.927, 7.142], [9.556, 3.333, 5.402], [9.827, 6.489, 5.472], [2.276, 0.942, 6.827], [7.021, 2.401, 4.561], [7.121, 3.931, 1.993], [8.388, 8.274, 3.337], [5.883, 9.182, 4.988], [1.366, 6.476, 6.64]], "Zr": [[8.75, 1.465, 0.319], [5.228, 5.49, 10.222], [1.339, 5.552, 3.27], [5.837, 2.136, 8.914], [7.845, 6.392, 0.55], [2.661, 3.624, 11.155], [0.036, 5.744, 9.54]]}}, "structure_relaxed_by_dft": {"cubic_cell_side_angstrom": 11.158, "positions_angstrom": {"O": [[10.755, 9.575, 6.569], [7.697, 7.588, 2.048], [9.974, 0.098, 4.635], [4.319, 0.562, 10.05], [7.254, 9.066, 4.16], [7.707, 1.137, 3.802], [5.249, 3.377, 7.481], [2.128, 1.877, 10.315], [4.998, 5.835, 8.305], [2.253, 5.509, 1.395], [5.769, 9.265, 9.093], [2.732, 2.558, 1.673], [9.846, 5.76, 0.077], [5.929, 7.324, 11.029], [3.716, 0.561, 6.248], [6.742, 0.929, 10.585], [2.122, 10.282, 10.547], [0.987, 7.091, 10.677], [3.183, 6.119, 3.847], [9.598, 4.94, 8.549], [9.509, 4.924, 5.323], [1.353, 4.161, 4.845], [10.72, 2.965, 6.45], [2.091, 2.539, 6.927], [1.049, 4.325, 10.186], [0.325, 6.614, 5.347], [1.138, 0.349, 5.847], [0.691, 9.496, 4.155], [7.243, 5.061, 7.246], [5.136, 10.503, 4.418], [9.467, 7.283, 6.836], [3.521, 1.284, 3.748], [1.166, 4.989, 7.309], [4.901, 7.898, 4.807], [7.352, 2.548, 1.254], [6.209, 9.335, 6.532], [8.555, 4.789, 1.879], [7.932, 8.747, 10.555], [6.073, 0.501, 7.829], [5.019, 5.431, 5.703], [7.581, 3.097, 9.048], [6.751, 3.669, 3.538], [9.851, 2.611, 3.954], [0.601, 9.564, 1.472], [7.383, 5.55, 9.824], [4.918, 1.095, 1.455], [5.624, 1.898, 5.14], [9.393, 11.014, 10.348], [2.784, 10.899, 1.788], [8.033, 2.829, 5.757], [2.866, 6.903, 6.283], [5.662, 9.91, 0.456], [9.017, 7.136, 4.27], [9.545, 0.802, 1.989], [0.691, 7.393, 7.808], [9.617, 9.141, 2.82], [6.267, 5.032, 1.106], [0.442, 7.263, 2.762], [2.829, 8.252, 0.971], [8.092, 10.032, 8.234], [10.083, 8.685, 9.057], [4.577, 3.511, 10.287], [2.26, 0.242, 8.274], [11.156, 4.442, 2.168], [3.39, 6.062, 10.548], [9.857, 3.1, 0.205]], "Si": [[5.419, 0.327, 0.136], [6.259, 8.825, 10.566], [2.651, 0.462, 9.817], [3.431, 1.187, 2.151], [8.033, 4.624, 8.618], [10.495, 8.339, 7.538], [2.1, 9.724, 0.909], [1.06, 3.618, 6.319], [9.316, 1.106, 3.545], [6.504, 10.116, 7.892], [2.315, 6.807, 0.379], [4.02, 6.578, 5.116], [4.525, 0.757, 4.883], [8.914, 9.705, 9.594], [10.008, 4.432, 1.094], [0.056, 8.822, 2.798], [0.06, 10.468, 5.283], [5.61, 4.921, 7.117], [9.543, 3.319, 5.391], [9.806, 6.474, 5.464], [2.272, 0.931, 6.823], [7.01, 2.397, 4.55], [7.112, 3.926, 1.981], [8.363, 8.269, 3.331], [5.864, 9.179, 4.97], [1.376, 6.468, 6.617]], "Zr": [[8.748, 1.462, 0.295], [5.223, 5.484, 10.205], [1.335, 5.526, 3.262], [5.817, 2.139, 8.906], [7.844, 6.397, 0.537], [2.655, 3.618, 11.147], [0.043, 5.754, 9.514]]}}, "run_times": ["melt and quench on the learned potential PET-MAD-S 1.6 (with VASP's single points, to correct its pressure), 6 runs (99 to 102 atoms): 3,107 to 5,434 s each on 4 vCPUs (AMD EPYC, Intel Xeon).", "r²SCAN+rVV10 relaxation in VASP, 6 runs (99 to 102 atoms): 237 to 618 s each on 16 vCPUs (AMD EPYC, Intel Xeon).", "r²SCAN response to a field in VASP, 4 runs (99 to 102 atoms): 1,832 to 5,166 s each on 16 vCPUs (AMD EPYC).", "r²SCAN+rVV10 force constants in VASP, 4 runs (99 to 102 atoms): 561 to 752 s each on 16 vCPUs (AMD EPYC, Intel Xeon).", "r²SCAN+rVV10 elastic constants in VASP, 6 runs (99 to 102 atoms): 666 to 1,883 s each on 16 vCPUs (AMD EPYC, Intel Xeon).", "HSE06 levels in VASP, 4 runs (99 to 102 atoms): 168 to 244 s each on 16 vCPUs (AMD EPYC, Intel Xeon).", "r²SCAN optical spectrum in VASP, 4 runs (99 to 102 atoms): 377 to 905 s each on 16 vCPUs (AMD EPYC, Intel Xeon)."]}